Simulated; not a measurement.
{"formula": "La2RhCu3Sn4", "space_group": "P-4m2", "property": "optical response and colour of a metal", "method": {"name": "r²SCAN", "program": "dft", "known_error": "In our tests on 21 metals, its reflectance near 633 nm missed the measured one by 4 percentage points in the median, but by 19 to 28 in copper, TiN and AuAl₂, and in an earlier test by 38 in VN."}, "notes": ["The spectrum is that of independent particles, without local fields or spin–orbit coupling. The free electrons' damping isn't calculated, but taken as 0.1 eV. The transitions between bands are smeared by 0.1 eV, and their lifetimes, which would smooth peaks and dips, are left out.", "A reflectance is a flat surface's at normal incidence, and the colour is that of its mirror reflection in daylight. They and ε are means over polarisations. The film is free-standing and has that mean ε, and the sunlight is AM1.5G. The sphere is far smaller than the wavelength, and a value for a range is a mean over photon energy.", "r²SCAN puts the filled d bands of Cu too high, so any transitions from them begin too low, in a true metal by some tenths of an eV. r²SCAN misplaces the f levels of La, so the transitions from or to them are unreliable.", "The lowest plasmon is taken as the first energy at which ε₁ rises through zero with an ε₂ under 2, or under 5 if that zero is sharp. The strongest peak of energy loss can lie far higher. Over 8 eV ε₁ often grazes zero, so the plasmon can be many eV wide, and another zero could have counted. Its energy hasn't been tested against measurement."], "structure": {"cell": {"a": 4.523, "c": 10.576}, "sites": [["La", "2g", 0, 0.5, 0.2397], ["Rh", "1a", 0, 0, 0], ["Cu", "1b", 0.5, 0.5, 0], ["Cu", "2g", 0, 0.5, 0.6324], ["Sn", "1c", 0.5, 0.5, 0.5], ["Sn", "1d", 0, 0, 0.5], ["Sn", "2g", 0, 0.5, 0.8741]], "relaxed_in": "r²SCAN", "starting_structure": "a calculated one from the Alexandria database"}, "values": {"unscreened_plasma_energy_of_free_electrons_eV": 4.13, "least_unscreened_plasma_energy_over_polarisations_eV": 3.25, "polarisation_of_plasmon_and_onset": "across c", "lowest_plasmon_eV": 12.98, "interband_onset_eV": null, "reflectance_percent": {"450 nm": 44, "550 nm": 54, "633 nm": 56, "650 nm": 56}, "permittivity_at_633_nm": {"ε1": -4.6, "ε2": 18}, "interband_ε2": {"0.5 eV": 74, "0.75 eV": 36, "1 eV": 26, "1.25 eV": 23, "1.5 eV": 23, "2 eV": 17, "3 eV": 11, "5 eV": 8.1}, "plasmonic_quality_−ε1/ε2_at_633_nm": 0.26, "colour_CIELAB": {"L*": 78, "a*": -1, "b*": 9, "C*": 9}, "sunlight_absorbed_by_an_opaque_piece_percent": 41, "daylight_through_a_10_nm_film_percent": 31, "width_of_hyperbolic_range_eV": 0.0, "absorption_of_a_small_sphere_in_water_um2_per_um3": {"400 to 700 nm": 19, "700 to 1350 nm": 6.4}, "mean_interband_ε2_from_800_to_2500_nm": 32}, "ground_state": {"method": "r²SCAN", "program": "dft", "energy_above_hull_meV_per_atom": 37, "magnetic_order": "none"}, "notes_on_the_results": {"notes": ["The free electrons' plasma energy is 4.13 eV (4.5 across c and 3.2 along c). The plasmon is given for light polarised across c, where the crystal conducts best. With the transitions between bands, the lowest plasmon lies at 12.98 eV, where that polarisation's ε₁ rises through zero and ε₂, with the free electrons' part, is 0.73.", "For light polarised across c, the ε₂ of the transitions between bands is already over 1 at 0.3 eV, the lowest energy that is looked at, so no onset is given. A clear window, in which it stays under 1 just above the plasmon, is looked for only where the plasmon lies under 5 eV.", "At 633 nm, by axis, ε is −7.5 + 21i across c and 1.3 + 12i along c. Depending on the polarisation, it reflects 62% across c and 44% along c, a contrast of 18 points.", "The absorption of a small sphere of it in water has no strong, clear peak between 0.5 and 5 eV, but rises to 63 μm² per μm³ by 5 eV. The sphere's plasmon needs ε₁ near −3.5 and a small ε₂.", "From 1.65 eV to 3.80 eV, ε₁ is negative for one polarisation and positive for another. But to count as hyperbolic it has to be larger in size than ε₂ in both, and no such range is 0.05 eV wide. Within that stretch it comes nearest at 2.28 eV, where ε is −6.7 + 13i across c and 3.1 + 13i along c."]}, "run_times": {"this_property": ["r²SCAN single point with independent-particle optics (10 atoms, 294 k-points, 147-point k-mesh for the optics, 169 bands, k·p interpolation between the k-points): 1.7 min on 4 vCPUs (AMD EPYC)."]}}